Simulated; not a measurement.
{"formula": "C12H12Br2MnN4O2", "space_group": "C2/c", "property": "magnetic ground state among collinear orders", "method": {"name": "r²SCAN+rVV10", "program": "dft", "known_error": "On insulators without a U in our tests, it told rightly whether a magnet has a net moment or is an antiferromagnet in 124 of 135, missed measured ordered moments by 0.4 μB on average, and gave an order to 9 of 22 that really have none. Its competing phases and elements may have used any of our builds. Put on one zero, their energies agreed within 0.13 meV per atom in nine of ten, but about one magnetic run in fifty ended in another state."}, "notes": ["The moments are spins alone, and a site's is that within a sphere whose radius is about 0.4 of its atom's shortest bond.", "Without a U, the gap in r²SCAN+rVV10 of a compound with moments on an open d shell can be several times too narrow."], "caution": "Some of these results are doubtful; see the notes after them.", "values": {"magnetic_order": "antiferromagnetic", "kind_of_order_is_decided_in_this_method": true, "net_moment_μB_per_formula_unit": 0.0, "site_moments_μB": {"Mn": [4.23, -4.23]}, "list_of_orders": [{"order": "the ground state's order (spins opposed in all of the Mn–Mn pairs at 7.43 Å and half at 8.26 Å)", "energy_meV_per_magnetic_atom": -1.1}, {"order": "spins opposed in all of the Mn–Mn pairs at 7.43 Å and none at 8.26 Å", "energy_meV_per_magnetic_atom": -1.1}, {"order": "spins opposed in all of the Mn–Mn pairs at 7.43 Å and all at 8.26 Å", "energy_meV_per_magnetic_atom": -1.1}, {"order": "spins opposed in half of the Mn–Mn pairs at 7.43 Å and none at 8.26 Å", "energy_meV_per_magnetic_atom": -0.6}, {"order": "parallel spins", "energy_meV_per_magnetic_atom": 0}]}, "structure": {"cell": {"a": 7.674, "b": 12.717, "c": 15.042, "beta": 100.27}, "sites": [["Mn", "4e", 0, 0.1342, 0.25], ["C", "8f", 0.0594, 0.3001, 0.4041], ["C", "8f", 0.1062, 0.1315, 0.6001], ["C", "8f", 0.1158, 0.2583, 0.0942], ["C", "8f", 0.1339, 0.3748, 0.4669], ["C", "8f", 0.191, 0.2061, 0.6603], ["C", "8f", 0.1954, 0.0908, 0.5354], ["O", "8f", 0.1676, 0.3576, 0.8622], ["N", "8f", 0.1458, 0.2599, 0.3413], ["N", "8f", 0.1664, 0.1782, 0.1438], ["H", "8f", 0.0252, 0.1053, 0.8933], ["H", "8f", 0.0612, 0.4034, 0.5175], ["H", "8f", 0.1249, 0.2402, 0.7114], ["H", "8f", 0.1344, 0.0338, 0.4859], ["H", "8f", 0.1498, 0.4158, 0.8182], ["H", "8f", 0.198, 0.2942, 0.0508], ["Br", "8f", 0.2392, 0.4955, 0.693]], "relaxed_in": "r²SCAN+rVV10", "starting_structure": "a measured one from the Crystallography Open Database"}, "ground_state": {"method": "r²SCAN+rVV10", "program": "dft", "energy_above_hull_meV_per_atom": 320}, "notes_on_the_results": {"notes": ["By their coarse meshes of k-points, the list's energies can be several meV off.", "Its volume ends 5% smaller than in the measured structure from which it began. The calculation leaves out thermal and zero-point expansion.", "Spins are opposed in all of the Mn–Mn pairs at 7.43 Å and in none at 7.67 Å. With its spins parallel, the net moment is 5.00 μB per formula unit, which counts the spin outside the spheres too. The spins lie 7.4 Å or more apart and hardly couple, so they would be paramagnetic at all but the lowest temperatures.", "This is the lowest state found from nine collinear starts. The list's distances and energies, per Mn, are from rougher runs with fewer k-points, on the structure relaxed from parallel spins. With the full k-points, and relaxed only where that promised a gain, this state lies 1.1 meV per Mn below parallel spins. Relaxing this order promised next to no gain, so its structure is the one to which the parallel start relaxed. The list leaves out further states, from −0.6 up."]}}